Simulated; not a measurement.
{"film": "amorphous InGaZnO₄", "defect": "one added H", "method": "Plane-wave PAW DFT in VASP 6.6.1, with the potentials In_d, Ga_d_GW, Zn, O and H, at 450 eV, in a periodic amorphous cell of about 72 metal atoms, made self-consistent at the one k-point (¼, ¼, ¼). Each run begins with a rough one in PBEsol, which in a charged cell gives a BRMIX warning, as it starts from neutral atoms. Every run is a single point at a structure that r²SCAN relaxed in our DFT code, in a cell that a learned potential had quenched. A defect's structure is a minimum from a search about one site. It needn't be the lowest there, nor its charge the stable one. The cell has one defect for about 100 O, and a uniform background cancels any charge. Its O are matched to the perfect film's by the least movement, which also names any vacant site, and a distance from the defect is from the nearest of that site and its H. r²SCAN and LAK are meta-GGAs, and HSE06 is a screened hybrid. A shift is a core electron's binding energy, as XPS sees it, less its element's mean in the perfect cell. An initial-state shift has no hole, and is that of the depth of r²SCAN's 1s level, for the metals too. A shift with the hole comes from the cost in total energy of taking an electron from one atom's O 1s, In 3d, Ga 2p or Zn 2p shell and out of the cell, while the valence electrons relax, without spin, and the atoms and the other core electrons are held. That cost less the 1s level's depth is set against its mean over eight O, or two atoms of that metal, drawn at random from the perfect cell, and the difference is added to the initial-state shift. A defect's cell is aligned with the perfect one on the levels of the half of the atoms that lie furthest from the defect. The atoms described are any hydroxyl's O, the nearest metal to any H on metal and, where electrons are trapped, the nearby metal or pair of metals whose spheres gain most s electrons in r²SCAN. Beside an H, those must also match the metals that hold the electrons in our DFT code. If that leaves no O or no metal, the most changed one is added, which is that within 4 Å whose 1s level the defect moves most, up or down. In, Ga and Zn count as bonded to O within 2.65, 2.35 and 2.5 Å, and to H within 2.45, 2.2 and 2.25, and H to O within 1.3.", "film's_making": "The film is modelled by 8 cubic, periodic and stoichiometric cells of 168 atoms, with no surface and no hydrogen of their own. A learned potential cooled each from a melt, at 10 K/ps from 1,900 to 700 K, at no pressure. r²SCAN relaxed the cells to zero pressure, though a cube keeps a shear stress of about 1 GPa, and aged them: it put a vacancy (neutral, and +2) or a proton at each O, or a hydride beside each metal atom, relaxed, undid that and relaxed again, and kept any form that was over 0.04 eV lower with no O–O or metal–metal bond. A wider search can still find lower ones. A sputtered or ALD film isn't made so, and its structure may differ.", "known_errors": "An initial-state shift can have the wrong sign beside a defect: in our first 450 or so defects, r²SCAN's hole added 0.4 to 1.0 eV at a hydroxyl, and took 0.3 to 1.0 eV from a metal with trapped electrons, 0.2 ± 0.1 from a hydride's metal and 0.1 ± 0.2 from an O beside a vacancy. Beside a charged defect that was alone, with no free carriers, the shifts would be roughly 0.2 eV higher for each positive charge and lower for each negative one, which can be 100% of them, and that isn't added. The few drawn atoms leave the zero of the shifts with a hole unsure by about 0.04 eV, or 8% of a shift of 0.5 eV. In five defects' cells, a cutoff of 600 eV or four k-points moved r²SCAN's shifts by at most 0.01 eV, or 2% of their mean size. Between gases, such shifts were within about 5% of those of PySCF with all electrons, though each metal had only two or three gases. No larger cell was tried, and no second code has repeated a film.", "lab_check": "Against hydroxyls' measured O 1s shifts in eight crystalline hydroxides and oxyhydroxides, r²SCAN's were 14% (0.16 eV) off on average, mostly too small, which passes our bar of 25%. LAK's and HSE06's were 12% off. In amorphous InGaZnO₄, ZnGa₂O₄ and ZnAl₂O₄, seven separations of O 1s from a metal's line, less the same in that metal's own oxide, were 92% (0.23 eV) off in r²SCAN, which misses that bar, though the sources themselves scatter by 0.1 to 0.3 eV. The shifts of metal–metal bonds in GaSe and InSe had the right sign and were 33% too small, but are too few for a test. No shift at a vacancy or a hydride was checked.", "series": "XPS shifts: added H atoms in amorphous InGaZnO₄", "cell": {"name": "cell 7, site 145", "atoms_with_no_defect": "In24 Ga24 Zn24 O96", "side_Å": 12.85, "film's_density_g/cm³": 5.84}, "charge": "−1", "hydrogen_is": "a hydroxyl", "atoms_within_4_Å_of_the_defect_or_described_below,_by_their_numbers_in_this_cell,_xyz_in_Å": "H 168: 0.00 0.00 0.00; O 138: 0.26 0.91 0.22; O 146: -0.06 -1.76 0.43; Zn 67: 0.21 -1.60 -1.53; Zn 62: 1.27 -0.93 1.62; O 145: -2.32 0.22 -0.18; Ga 35: -1.48 1.68 0.73; In 15: 1.65 1.74 -1.20; O 131: 1.75 -0.55 -2.15; In 10: -2.32 -1.57 1.01; O 86: -1.61 -0.38 2.76; O 75: -1.38 -1.39 -2.73; O 153: 1.69 0.51 2.93; O 81: -0.33 2.82 1.95; O 107: 0.30 1.98 -2.83; Ga 45: -2.93 -0.54 -1.82; O 157: -1.55 3.11 -0.49; O 148: 3.13 -1.14 1.16; Zn 58: -1.65 2.32 -2.19; O 128: 3.35 1.64 -0.02; Zn 56: 0.03 -3.77 0.55; Ga 34: 1.00 2.18 3.04; O 95: 0.08 -3.59 -1.55; In 4: -2.72 -3.91 2.51", "about_this_form": ["In r²SCAN this form's highest filled level lies over the conduction edge or within 0.3 eV of it, so in a larger cell the band may take its electrons.", "Its H is bonded as at charge +1, and metals nearby trap the two further electrons. Except in Ga-rich films with no In, such forms nearly always lie over their site's form at +1 in HSE06, even with the Fermi level at the conduction edge.", "The film doesn't go back once this defect is undone, so its changes include a lasting rearrangement."], "atoms": [{"line": "O 1s of atom 138", "is": "a hydroxyl's O", "neighbours_(and_how_many_O_each_metal_has)": "Ga at 1.97 Å (5 O), In at 2.15 Å (6 O); H at 0.975 Å", "from_the_defect_Å": 0.98, "in_the_perfect_film": "Zn at 1.99 Å (4 O), Zn at 2.03 Å (4 O), Ga at 2.11 Å (6 O), In at 2.23 Å (6 O)", "moved_from_there_Å": 0.71, "initial-state_shift_in_r²SCAN_eV": 0.87, "of_which_the_change_from_the_perfect_film_eV": 0.3, "shift_with_the_hole_eV": {"r²SCAN": 1.39, "LAK": 1.53, "HSE06": 1.4}}, {"line": "In 3d of atom 10", "is": "a metal with a share of the trapped electrons", "neighbours": "O at 2.15, 2.23, 2.31, 2.31 and 2.34 Å; nearest metal In at 2.81 Å", "from_the_defect_Å": 2.98, "in_the_perfect_film": "O at 2.05, 2.13, 2.13, 2.15, 2.29 and 2.37 Å; nearest metal Ga at 3.00 Å", "moved_from_there_Å": 0.6, "s_electrons_gained_in_r²SCAN": 0.12, "initial-state_shift_in_r²SCAN_eV": -0.08, "of_which_the_change_from_the_perfect_film_eV": -0.04, "shift_with_the_hole_eV": {"r²SCAN": -0.64, "LAK": -0.64, "HSE06": -0.76}}, {"line": "In 3d of atom 4", "is": "a metal with a share of the trapped electrons", "neighbours": "O at 2.18, 2.19, 2.21, 2.24 and 2.40 Å; nearest metal In at 2.81 Å", "from_the_defect_Å": 5.38, "in_the_perfect_film": "O at 2.13, 2.16, 2.16, 2.18, 2.19 and 2.20 Å; nearest metal Zn at 2.93 Å", "moved_from_there_Å": 0.36, "s_electrons_gained_in_r²SCAN": 0.1, "initial-state_shift_in_r²SCAN_eV": -0.02, "of_which_the_change_from_the_perfect_film_eV": 0.29, "shift_with_the_hole_eV": {"r²SCAN": -0.53, "LAK": -0.56, "HSE06": -0.64}}], "other_atoms_within_4_Å": {"columns": "the atom (and its neighbours), its distance from the defect in Å, its initial-state shift in r²SCAN, and the change in that from the perfect film, in eV", "rows": ["O 146 (InZn3, was In2GaZn) 1.82 0.10 0.18", "Zn 67 (4 O) 2.22 0.39 -0.20", "Zn 62 (4 O) 2.26 -0.28 -0.30", "O 145 (InGa2, was In2Ga2) 2.34 -0.10 0.00", "Ga 35 (5 O, was 6 O) 2.35 -0.05 0.03", "In 15 (6 O) 2.68 0.18 -0.17", "O 131 (In2GaZn) 2.82 0.46 0.16", "O 86 (InGaZn, was InGa2Zn) 3.22 -0.40 -0.15", "O 75 (InGaZn2) 3.36 0.25 -0.24", "O 153 (InGaZn) 3.42 -0.22 -0.05", "O 81 (In2Ga2) 3.44 0.17 0.27", "O 107 (In2GaZn) 3.47 0.08 -0.13", "Ga 45 (5 O) 3.49 -0.08 -0.12", "O 157 (InGaZn2) 3.51 -0.18 0.08", "O 148 (InZn2) 3.52 -0.60 0.14", "Zn 58 (4 O) 3.59 0.07 -0.06", "O 128 (InGaZn2) 3.73 -0.21 0.00", "Zn 56 (4 O) 3.81 0.70 0.24", "Ga 34 (4 O) 3.87 -0.26 -0.05", "O 95 (InZn3) 3.91 0.17 -0.44"]}, "initial-state_shifts_in_r²SCAN_of_the_cell's_95_O_other_than_a_hydroxyl's": {"mean_change_from_the_perfect_film_of_the_12_within_4_Å_eV": -0.02, "greatest_eV": {"here": 0.71, "at_the_same_sites_in_the_perfect_film": 0.81}, "number_over_+0.8_eV": {"here": 0, "at_the_same_sites_in_the_perfect_film": 1}}, "rough_addition_to_the_shifts_beside_the_defect_if_it_were_alone,_with_no_background_or_free_carriers,_as_a_point_charge_in_the_film's_calculated_static_permittivity_eV": -0.21, "mean_seconds_for_one_hole_on_16_vCPUs,_with_the_last_two_starting_from_r²SCAN's_orbitals": {"the start in PBEsol": 292, "r²SCAN": 474, "LAK": 568, "HSE06": 3257}, "run_times": ["r²SCAN ground state, with core levels and field gradients, in VASP, 2 runs (168 to 169 atoms): 541 to 734 s each on 16 vCPUs (AMD EPYC).", "single points with a core hole in r²SCAN, then LAK, then HSE06, in VASP, 3 runs (169 atoms): 4,080 to 5,597 s each on 16 vCPUs (AMD EPYC).", "LAK ground state, with core levels and field gradients, in VASP (169 atoms): 1,054 s on 16 vCPUs (AMD EPYC).", "HSE06 ground state, with core levels and field gradients, in VASP (169 atoms): 3,547 s on 16 vCPUs (Intel Xeon)."]}